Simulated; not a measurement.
{"formula": "ZrNi3P2", "space_group": "C2/m", "property": "electric field gradients and quadrupole couplings", "method": {"name": "r²SCAN", "program": "our DFT code", "known_error": "In our tests on 74 crystals, 83 quadrupole couplings of various elements lay typically 10% from the measured ones, and within 25% four times in five, though small ones can be far off."}, "notes": ["The gradients are for atoms at rest. Vzz is the tensor's principal value of largest size. A coupling is the size of eQVzz/h, for the isotope's tabulated quadrupole moment Q (Stone, IAEA, INDC(NDS)-0833, 2021). A site's number counts its element's sites in the structure's order."], "caution": "Some of these results are doubtful; see the notes after them.", "values": {"sites": {"Zr1": {"Vzz_1e21_V_per_m2": 6.23, "asymmetry": 0.49, "isotope": "91Zr", "quadrupole_coupling_size_MHz": 26.5, "highest_NQR_line_MHz": 7.62}, "Zr2": {"Vzz_1e21_V_per_m2": -3.33, "asymmetry": 1.0, "isotope": "91Zr", "quadrupole_coupling_size_MHz": 14.2, "highest_NQR_line_MHz": 3.75}, "Ni1": {"Vzz_1e21_V_per_m2": -6.35, "asymmetry": 0.49, "Vzz_axis": "along b", "isotope": "61Ni", "quadrupole_coupling_size_MHz": 24.9, "highest_NQR_line_MHz": 12.9}, "Ni2": {"Vzz_1e21_V_per_m2": -4.84, "asymmetry": 0.14, "Vzz_axis": "at 90° to its shortest bond (to P)", "isotope": "61Ni", "quadrupole_coupling_size_MHz": 18.9, "highest_NQR_line_MHz": 9.5}, "Ni3": {"Vzz_1e21_V_per_m2": 1.17, "asymmetry": 0.65, "Vzz_axis": "at 89° to its shortest bond (to P)", "isotope": "61Ni", "quadrupole_coupling_size_MHz": 4.58, "highest_NQR_line_MHz": 2.45}, "Ni4": {"Vzz_1e21_V_per_m2": -1.08, "asymmetry": 0.85, "Vzz_axis": "along b", "isotope": "61Ni", "quadrupole_coupling_size_MHz": 4.21, "highest_NQR_line_MHz": 2.35}, "Ni5": {"Vzz_1e21_V_per_m2": 2.19, "asymmetry": 0.77, "Vzz_axis": "at 24° to its shortest bond (to P)", "isotope": "61Ni", "quadrupole_coupling_size_MHz": 8.57, "highest_NQR_line_MHz": 4.69}, "P1": {"Vzz_1e21_V_per_m2": 0.73, "asymmetry": 0.46}, "P2": {"Vzz_1e21_V_per_m2": -1.51, "asymmetry": 0.92}, "P3": {"Vzz_1e21_V_per_m2": 2.24, "asymmetry": 0.62}}}, "structure": {"cell": {"a": 14.588, "b": 3.599, "c": 8.933, "beta": 105.94}, "sites": [["Zr", "2a", 0, 0, 0], ["Zr", "4i", 0.1523, 0, 0.6993], ["Ni", "2d", 0, 0.5, 0.5], ["Ni", "4i", 0.0411, 0, 0.3363], ["Ni", "4i", 0.2175, 0, 0.393], ["Ni", "4i", 0.3224, 0, 0.0321], ["Ni", "4i", 0.3725, 0, 0.7907], ["P", "4i", 0.1983, 0, 0.1343], ["P", "4i", 0.3601, 0, 0.5409], ["P", "4i", 0.4645, 0, 0.2093]], "relaxed_in": "r²SCAN", "starting_structure": "a calculated one from the Alexandria database"}, "ground_state": {"method": "r²SCAN", "program": "our DFT code", "energy_above_hull_meV_per_atom": 47, "magnetic_order": "none"}, "notes_on_the_results": {"notes": ["By Löwdin's projections, Ni1's d orbitals hold 8.89 electrons, and dxy + dx²−y² − (dxz + dyz)/2 − dz² is −0.21, with z along the axis of Vzz; Ni2's d orbitals hold 8.90 electrons, and dxy + dx²−y² − (dxz + dyz)/2 − dz² is −0.20, with z along the axis of Vzz; Ni5's d orbitals hold 8.91 electrons, and dxy + dx²−y² − (dxz + dyz)/2 − dz² is +0.12, with z along the axis of Vzz. These counts move charge from anions to cations, so they compare only between sites with like neighbours, and to about 0.03 electron. A positive imbalance makes Vzz more positive, but uneven p orbitals, which aren't counted, often outweigh it.", "The gradient at Ni1, Ni2, Ni3, Ni4 and Ni5 is less sure than the known error says. In our repeats of gradients over 0.3 × 10²¹ V/m² that passed our other checks, our DFT code's and VASP's sizes differed by over a quarter at 17 of 48 sites of Ni and 12 of 44 of Ir, against 4% of all others.", "At Zr1, Zr2, P1, P2 and P3, a coarser mesh of k-points may change the gradient by up to a quarter, or by 0.04 × 10²¹ V/m² where it is small.", "Where the asymmetry is near 1, Vzz's sign and axis say little."]}, "run_times": {"this_property": ["Our DFT code, r²SCAN single point with electric field gradients, 2 runs (18 atoms): 48 s (432 k-points) and 84 s (960 k-points) on 16 vCPUs (Intel Xeon).", "Our DFT code, r²SCAN single point (18 atoms, 432 k-points): 79 s on 16 vCPUs (Intel Xeon).", "Together these used 56 vCPU-minutes."]}}